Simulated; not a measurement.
{"step": "Si–H + HF → Si–F + H₂", "site": "a dangling bond on Si, backed by two N and one O", "place": "3.4 Å into the amorphous Si₂N₂O from interface 2, Si(001) under Si₂N₂O", "stack": "Si₂N₂O on Si(001)", "series": ["a molecule that takes the H off one passivated site (at H176, a dangling bond on Si, backed by two N and one O) in a stack of Si₂N₂O on Si(001), by the molecule", "the step X–H + HF → X–F + H₂ (X is the site's own atom), at the dangling bonds in a stack of Si₂N₂O on Si(001)"], "model": "The clean cell has 244 atoms and is 11.5 × 11.5 Å in the plane. It repeats 18 Å of Si and 10 Å of amorphous Si₂N₂O, with no vacuum. In the plane the Si has r²SCAN's lattice constant (a = 5.444 Å). The film is one small, fully bonded network of about 2.9 g/cm³, which stands in for the glass. The channel's atoms with one, two and three bonds to O or N number 2, 6 and 1 at interface 1, and 2, 6 and 1 at interface 2. The cell is one of 48 networks that were annealed by switching bonds under a model of springs, with eight H atoms on chosen sorts of site. The learned potential PET-MAD relaxed the lowest, and r²SCAN chose among eight for a low energy, a clean gap, a small field in the channel and a usual density. The first choice broke bonds as it aged, and this is a later one. The cell was aged until 47 anneals and pushes with PET-MAD proposed nothing that r²SCAN put 0.01 eV lower. r²SCAN then relaxed its atoms and its period. A real interface has many local structures, and this is only one.", "method": "Plane-wave PAW DFT in our DFT code, with waves that fade out about a cutoff of 510 eV and end at 561, the one k-point (¼, ¼, ¼) and 0.01 eV of Gaussian smearing. A model of springs sketched routes for this step, with its possible partners and the sides from which they meet. A learned potential followed those, and proposed 2 routes. The meta-GGA r²SCAN took a single point at each one's top, and relaxed the ends of each, with all atoms free in a fixed lattice. It ran a climbing-image nudged elastic band of five inner images on 1 of them. The screened hybrid HSE06 then relaxed that route's ends and band again. The values in the double range-separated hybrid HISS are single points on HSE06's structures. The values in r²SCAN+rVV10 and the GGA RPBE are single points on r²SCAN's structures. The periodic images of each stage's fitted dipole are removed by this study's own model of layered dielectrics. Every functional's start, top and end were solved with a search for lower electronic states. This is one step at one site of one model, and another mechanism can be lower. The energies have no vibrations, tunnelling or temperature.", "known_errors": "Against 10 measured activation energies of H₂'s reaction with dangling bonds and of the H's loss, with zero-point terms, HSE06 was 0.35 eV off on average (16% of their size). That missed our marks, but beat predicting no change between like cases. The others' mean misses were: HISS 0.36 eV (17%), r²SCAN 0.39 eV (18%). At the Si and Ge of a channel, its barriers counted from H₂ in the gas were on average 0.33 eV too low (21%), and its energies to free an H atom 0.48 eV too high (18%). Some of the measured barriers count from H₂ dissolved in the oxide, which could move that first error by 0.1 eV (6%) either way. Those are all in Si, SiGe, SiC or SiO₂, and no other material's, passivant's or step's energy was checked. In 162 cases drawn at random, a wider search from another seed found a top over 0.1 eV lower in r²SCAN for 11, by up to 1.05 eV (65% of its barrier). In 124 cases, VASP's r²SCAN barrier on the same structures differed by 0.01 eV on average (0.9%). A site alone was relaxed once from the clean stack's structure, with no search for lower forms. ", "notes": ["In r²SCAN another route's start, with the reactants placed otherwise, lies 0.15 eV under this one's, so the barrier from there is that much higher."], "conventions": "The reaction energy is the end's less the start's. Each is this route's own local minimum, with the reactants or the products side by side, and their lowest form can lie well under it. Atoms keep their numbers in the clean stack, but for added ones and the site's own H, which follow those, and z runs across the layers. Each near atom is given in one periodic image, so a bond may cross the cell's edge. An IAO charge is an atom's charge in our DFT code's intrinsic atomic orbitals.", "bonds_in_HSE06": {"broken": ["Si175–H245", "F246–H247"], "formed": ["Si175–F246", "H245–H247"]}, "barrier_eV": {"HSE06": 1.52, "HISS": 1.64, "r²SCAN": 1.41, "r²SCAN+rVV10": 1.39, "RPBE": 1.39}, "reverse_barrier_eV": {"HSE06": 2.25, "HISS": 2.45, "r²SCAN": 2.21, "r²SCAN+rVV10": 2.18, "RPBE": 2.02}, "reaction_energy_eV": {"HSE06": -0.72, "HISS": -0.8, "r²SCAN": -0.8, "r²SCAN+rVV10": -0.79, "RPBE": -0.63}, "eV over the neutral passivated site alone and HF in the gas": {"start": {"HSE06": 0.31, "HISS": 0.26, "r²SCAN": 0.07, "r²SCAN+rVV10": -0.12, "RPBE": 0.71}, "top": {"HSE06": 1.83, "HISS": 1.9, "r²SCAN": 1.48, "r²SCAN+rVV10": 1.28, "RPBE": 2.1}, "end": {"HSE06": -0.41, "HISS": -0.54, "r²SCAN": -0.73, "r²SCAN+rVV10": -0.91, "RPBE": 0.08}}, "eV over the neutral passivated site alone and H₂ in the gas": {"start": {"HSE06": 1.04, "HISS": 1.07, "r²SCAN": 1.06, "r²SCAN+rVV10": 0.95, "RPBE": 1.24}, "top": {"HSE06": 2.57, "HISS": 2.72, "r²SCAN": 2.47, "r²SCAN+rVV10": 2.34, "RPBE": 2.62}, "end": {"HSE06": 0.32, "HISS": 0.27, "r²SCAN": 0.26, "r²SCAN+rVV10": 0.15, "RPBE": 0.6}}, "reaction_energy_between_the_separated_parts_eV": {"HSE06": -0.73, "HISS": -0.81, "r²SCAN": -0.99, "r²SCAN+rVV10": -1.06, "RPBE": -0.53}, "agreement_of_the_functionals": {"spread_of_the_barrier": "0.25 eV, or 16% of HSE06's barrier", "all_give_the_reaction_energy_one_sign": true}, "paths": {"HSE06": {"distance_along_it_angstrom": [0.0, 1.11, 2.16, 3.88, 5.54, 7.61, 9.1], "uncorrected_energy_eV": [0.0, 0.25, 1.53, 0.15, -0.05, -0.52, -0.72], "lengths_angstrom": {"Si175–H245": [1.43, 1.46, 1.65, 2.6, 2.79, 2.86, 3.69], "Si175–F246": [2.75, 2.63, 1.92, 1.57, 1.56, 1.57, 1.57], "H245–H247": [2.3, 1.51, 0.93, 0.73, 0.73, 0.74, 0.75], "F246–H247": [0.95, 0.94, 1.24, 1.98, 2.35, 2.93, 3.55]}}, "r²SCAN": {"distance_along_it_angstrom": [0.0, 0.98, 2.06, 3.86, 5.53, 7.37, 8.87], "uncorrected_energy_eV": [0.0, 0.21, 1.41, 0.03, -0.13, -0.59, -0.8], "lengths_angstrom": {"Si175–H245": [1.43, 1.46, 1.65, 2.61, 2.79, 2.9, 3.62], "Si175–F246": [2.72, 2.66, 1.95, 1.57, 1.57, 1.58, 1.58], "H245–H247": [2.26, 1.54, 0.93, 0.73, 0.73, 0.74, 0.74], "F246–H247": [0.96, 0.95, 1.26, 2.02, 2.4, 2.88, 3.46]}}}, "hydrogen's_vibrations_in_r²SCAN": {"moving_atoms_with_all_others_held": ["H245", "H247"], "harmonic_modes_per_cm": {"start": [690, 751, 812, 1113, 2506, 3261], "top": ["773i", 724, 1109, 1273, 1756, 2284], "end": [122, 284, 366, 495, 551, 4354]}, "zero_point_energy_to_add_eV": {"barrier": {"H": -0.123, "D": -0.087}, "reverse_barrier": {"H": 0.06, "D": 0.043}, "reaction_energy": {"H": -0.184, "D": -0.13}}}, "rates": {"about": "Estimates as (kT/h) exp(−barrier/kT), with any zero-point term above, and with no entropy or tunnelling. They are for atoms that already lie as at that end, so the supply of a reactant isn't in them. A barrier under 0.15 eV has none, nor has a path with no top between its ends, or an end that is held or that lies over a dip. The isotope ratio is from the harmonic partition functions of the modes above. An error of 0.1 eV is a factor of 18 at 125 °C, and of 6 at 400 °C.", "forward at 125 °C": {"log10_per_second": {"HSE06": -4.8, "HISS": -6.3, "r²SCAN": -3.4, "r²SCAN+rVV10": -3.1, "RPBE": -3.1}, "spread_in_decades": 3.2, "rate_over_that_with_D_for_every_moving_H": 3.3}, "forward at 400 °C": {"log10_per_second": {"HSE06": 2.7, "HISS": 1.8, "r²SCAN": 3.5, "r²SCAN+rVV10": 3.7, "RPBE": 3.7}, "spread_in_decades": 1.9, "rate_over_that_with_D_for_every_moving_H": 2.2}, "reverse at 125 °C": {"log10_per_second": {"HSE06": -16.3, "HISS": -18.9, "r²SCAN": -15.8, "r²SCAN+rVV10": -15.4, "RPBE": -13.4}, "spread_in_decades": 5.5, "rate_over_that_with_D_for_every_moving_H": 1.3}, "reverse at 400 °C": {"log10_per_second": {"HSE06": -4.1, "HISS": -5.6, "r²SCAN": -3.8, "r²SCAN+rVV10": -3.6, "RPBE": -2.4}, "spread_in_decades": 3.2, "rate_over_that_with_D_for_every_moving_H": 1.6}}, "electrons_in_HSE06": {"gap of Si, eV": 1.13, "start": {"iao_charges": {"H245": -0.17, "F246": -0.49, "H247": 0.46, "Si175": 1.39}}, "top": {"iao_charges": {"H245": -0.13, "F246": -0.53, "H247": 0.32, "Si175": 1.56}}, "end": {"iao_charges": {"H245": 0.06, "F246": -0.53, "H247": -0.06, "Si175": 1.72}}}, "ends_in_HSE06": {"start": [{"atom": "H245", "bonds_angstrom": {"Si175": 1.433}}, {"atom": "F246", "bonds_angstrom": {"H247": 0.95}}, {"atom": "H247", "bonds_angstrom": {"F246": 0.95}}, {"atom": "Si175", "bonds_angstrom": {"H245": 1.433, "O232": 1.668, "N151": 1.702, "N160": 1.755}, "bond_angles_degrees": [98.5, 104.2, 104.4, 114.4, 116.9, 117.9]}], "end": [{"atom": "H245", "bonds_angstrom": {"H247": 0.745}}, {"atom": "F246", "bonds_angstrom": {"Si175": 1.574}}, {"atom": "H247", "bonds_angstrom": {"H245": 0.745}}, {"atom": "Si175", "bonds_angstrom": {"F246": 1.574, "O232": 1.659, "N151": 1.683, "N160": 1.74}, "bond_angles_degrees": [92.7, 105.2, 107.9, 110.5, 117.7, 121.6]}]}, "near_atoms_in_HSE06_angstrom": {"start": {"H247": [0.14, 0.23, 1.51], "H245": [-0.15, -0.21, -0.73], "F246": [-0.37, -0.56, 1.55], "Si175": [0.18, -1.59, -0.94], "O243": [-1.51, 1.31, -0.11], "O232": [1.47, -1.69, 0.1], "Si193": [-1.26, 1.69, -1.67], "O229": [0.34, 1.66, 2.27], "O222": [-0.99, 0.51, -2.74], "N151": [0.52, -1.69, -2.61], "Si214": [-2.64, 1.1, 1.0], "N160": [-1.16, -2.7, -0.71], "H172": [3.14, -0.5, -0.41], "Si186": [0.36, -0.16, -3.28], "O228": [1.55, 0.78, -2.81], "O242": [-3.23, -0.42, 0.76], "Si218": [0.89, 3.09, 1.6], "Si198": [1.51, -3.01, 1.08], "Si4": [-0.78, 1.23, 3.46], "N154": [-2.36, 1.14, 2.7], "N144": [-0.04, -3.29, 1.84], "O233": [3.38, 0.76, 1.92], "Si192": [-0.54, -3.95, 0.32], "N162": [1.15, -4.17, -0.15], "Si2": [-0.74, -2.9, 3.4], "O225": [2.66, -2.9, 2.17], "Si10": [-0.24, -0.86, 4.58]}, "top, those over 0.1 Å from the start": {"H247": [0.0, 0.0, 0.0], "H245": [0.46, 0.06, -0.81], "F246": [-0.55, -0.77, 0.81], "Si175": [0.2, -1.57, -0.77], "O232": [1.57, -1.74, 0.14], "O222": [-0.98, 0.45, -2.61], "N151": [0.55, -1.65, -2.48]}, "end, those over 0.1 Å from the start": {"H247": [1.3, -0.93, 2.73], "H245": [1.67, -0.48, 2.26], "F246": [-0.04, -0.21, -0.48], "Si175": [0.27, -1.69, -0.93], "O243": [-1.57, 1.5, -0.1], "O232": [1.58, -1.8, 0.08], "O225": [2.67, -3.09, 2.19]}}, "run_times": ["r²SCAN relaxation in our DFT code (244 atoms): 43 s on 16 vCPUs (AMD EPYC).", "r²SCAN single point with a search for lower states in our DFT code, 2 runs (244 atoms): 87 to 257 s each on 16 vCPUs (AMD EPYC, Intel Xeon).", "sketches of the reaction's routes from a model of springs: 3 s on 2 vCPUs (AMD EPYC).", "searches for saddles and their ends with a learned potential, and not DFT (246 atoms): 25 s on one shared H100.", "r²SCAN single point in our DFT code, 2 runs (246 atoms): 42 to 49 s each on 16 vCPUs (Intel Xeon, Intel Xeon 6975P-C).", "r²SCAN relaxation of a reaction's end in our DFT code, 5 runs (244 to 246 atoms): 59 to 162 s each on 16 vCPUs (AMD EPYC, Intel Xeon).", "r²SCAN elastic band in our DFT code (246 atoms): 1,687 s on 16 vCPUs (Intel Xeon).", "r²SCAN single point with a search for lower states in our DFT code, 3 runs (246 atoms): 11 to 12 s each on one H100.", "HSE06 relaxation in our DFT code (244 atoms): 251 s on 16 vCPUs (AMD EPYC).", "HSE06 single point with a search for lower states in our DFT code (244 atoms): 364 s on 32 vCPUs (AMD EPYC).", "HSE06 relaxation of a reaction's end in our DFT code, 3 runs (244 to 246 atoms): 15 to 22 s each on one H100.", "HSE06 elastic band in our DFT code (246 atoms): 112 s on one H100.", "HSE06 single point with a search for lower states in our DFT code, 4 runs (244 to 246 atoms): 30 to 34 s each on one H100.", "HISS single point with a search for lower states in our DFT code, 4 runs (244 to 246 atoms): 45 to 62 s each on one H100.", "HISS single point with a search for lower states in our DFT code (244 atoms): 365 s on 32 vCPUs (AMD EPYC).", "RPBE single point with a search for lower states in our DFT code, 3 runs (246 atoms): 10 to 15 s each on one H100.", "RPBE single point with a search for lower states in our DFT code, 2 runs (244 atoms): 56 to 158 s each on 16 vCPUs (AMD EPYC, AMD EPYC 9755).", "r²SCAN+rVV10 single point with a search for lower states in our DFT code, 3 runs (246 atoms): 12 to 14 s each on one H100.", "r²SCAN+rVV10 single point with a search for lower states in our DFT code, 2 runs (244 atoms): 89 to 101 s each on 16 vCPUs (AMD EPYC).", "r²SCAN displacements of hydrogen in our DFT code, 3 runs (246 atoms): 245 to 545 s each on 16 vCPUs (AMD EPYC, Intel Xeon)."]}